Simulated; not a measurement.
{"formula": "Pd3Pt2Ag", "space_group": "P4/mmm", "property": "relaxed structure and formation energy", "method": {"name": "r²SCAN", "program": "dft", "known_error": "On alloys and other crystals with few anions or none in our tests, it missed measured formation enthalpies by 0.05 eV per atom and volumes by 1.5% on average."}, "notes": ["A learned potential took the relaxation's first steps, and DFT finished it. No distortion of lower symmetry was looked for, except any that an order of spins or orbitals brings, so the crystal may be unstable against one.", "The values with spin–orbit coupling rest on a further run, with no atom moved and the spins started along c. All the others leave it out.", "The hull is built from a list of measured and predicted phases of these elements, in the same method. Most of those were relaxed by a learned potential and then loosely by DFT, which in a few left the potential's cell as it was.", "In our tests the cohesive energies of 22 transition metals missed by 0.4 eV per atom on average, and a compound carries its elements' errors in proportion.", "The states at the Fermi level are averaged over about 0.1 eV.", "A label such as Pd1 counts that element's sites, in the structure's order.", "The formation energy is relative to fcc Pd (ferromagnetic in r²SCAN, unlike the real metal; the moments lower it by about 10 meV per atom), fcc Pt and fcc Ag.", "Our list of phases has no other structure of this formula, so none was compared."], "caution": "Some of these results are doubtful; see the notes after them.", "values": {"formation_energy_eV_per_atom": -0.037, "energy_above_hull_meV_per_atom": 20, "cohesive_energy_eV_per_atom": 4.46, "band_gap_eV": 0.0, "states_at_fermi_level_per_eV_per_atom": 1.19, "unenhanced_sommerfeld_coefficient_mJ_per_K2_per_mol_of_atoms": 2.8, "density_g_per_cm3": 14.71, "volume_Å3_per_atom": 15.38, "magnetic_order": "ferromagnetic", "kind_of_order_is_decided_in_this_method": false, "net_moment_μB_per_formula_unit": 1.17, "formation_energy_with_spin_orbit_eV_per_atom": -0.044, "band_gap_with_spin_orbit_eV": 0.0, "states_at_fermi_level_with_spin_orbit_per_eV_per_atom": 1.32, "dimensions_of_bonding": 3, "is_polar": false, "nearest_neighbours_Å": {"Pd–Pt": 2.77, "Ag–Ag": 2.78}, "neighbours": {"Pd1": "8 Pt at 2.77 Å and 4 Pd at 2.78 Å [cuboctahedron]", "Pd2": "4 Pt at 2.78 Å, 4 Pd at 2.78 Å and 4 Ag at 2.85 Å [cuboctahedron]", "Pt": "8 Pd (4 at 2.77 and 4 at 2.78 Å) and 4 Pt at 2.78 Å [cuboctahedron]", "Ag": "4 Ag at 2.78 Å and 8 Pd at 2.85 Å [cuboctahedron]"}, "lowest_mixture_of_other_formulas": [{"formula": "Pd2PtAg", "space_group": "Cmmm", "share_of_atoms": 0.667, "formation_energy_eV_per_atom": -0.066, "structure_is_from": "OQMD"}, {"formula": "PdPt", "space_group": "R-3m", "share_of_atoms": 0.333, "formation_energy_eV_per_atom": -0.04, "structure_is_from": "the Materials Project"}], "energy_above_that_mixture_meV_per_atom": 20}, "structure": {"cell": {"a": 2.781, "c": 11.934}, "sites": [["Pd", "1a", 0, 0, 0], ["Pd", "2g", 0, 0, 0.3277], ["Pt", "2h", 0.5, 0.5, 0.1633], ["Ag", "1d", 0.5, 0.5, 0.5]], "relaxed_in": "r²SCAN", "before_relaxation": {"source": "a calculated one from the Alexandria database", "space_group": "P4/mmm", "cell": {"a": 2.804, "c": 12.057}, "sites": [["Pd", "1a", 0, 0, 0], ["Pd", "2g", 0, 0, 0.3266], ["Pt", "2h", 0.5, 0.5, 0.1626], ["Ag", "1d", 0.5, 0.5, 0.5]]}}, "notes_on_the_results": {"notes": ["The magnetic order is undecided, since the lowest states are too close to rank with confidence. DFT often gives a metal weak moments that the real one lacks, so this one's may not be real.", "Spin–orbit coupling takes its largest spin moment from 0.42 to 0.11 μB."]}, "run_times": {"relaxation_and_ground_state": ["The learned potential PET-MAD, first guess at the structure, which DFT may not use (6 atoms): 12 s on 4 vCPUs (Intel Xeon).", "r²SCAN single point, 24 runs: from 6 s (6 atoms, 484 k-points, light settings) to 5.4 min (12 atoms, 256 k-points, spin-polarised, light settings) on 4 vCPUs, summing to 28 min.", "r²SCAN single point, 13 runs (12 atoms, spin-polarised): from 20 s (256 k-points, light settings) to 93 s (648 k-points) on 16 vCPUs, summing to 10 min.", "r²SCAN relaxation (6 atoms, 392 k-points, spin-polarised, 6 steps): 31 s on 16 vCPUs (AMD EPYC).", "r²SCAN single point with band energies (6 atoms, 1,296 k-points, bands at 241 k-points, spin-polarised): 36 s on 16 vCPUs (Intel Xeon).", "r²SCAN single point with density of states (6 atoms, 363 k-points, 2,904-point k-mesh for the density of states, spin-polarised): 17 s on 16 vCPUs (Intel Xeon).", "r²SCAN+SOC single point with density of states (6 atoms, 363 k-points, 2,904-point k-mesh for the density of states): 92 s on 16 vCPUs (AMD EPYC).", "Together these used 5.4 vCPU-hours."]}}